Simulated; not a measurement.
{"formula": "K2TlCeBr6", "space_group": "P2_1/c", "property": "magnetic ground state among collinear orders", "method": {"name": "r²SCAN+U (U = 1 eV on Ce)", "program": "dft", "known_error": "On oxides and halides of Ce and uranium we have tested it on only two measured magnets, which are too few to give its error."}, "notes": ["The moments are spins alone, and a site's is that within a sphere whose radius is about 0.4 of its atom's shortest bond.", "The values with spin–orbit coupling rest on a further run, with no atom moved and the spins started along c. All the others leave it out. A small change in Ce's spin doesn't show that the coupling matters little.", "This is the lowest state found from seven collinear starts.", "The electrons with a U may settle in several states, and this is the lowest that a search found in this cell. The moment on Ce is the spin alone, without the orbital moment, which opposes the spin and is usually larger.", "In our tests on UO₂, CeO₂ and CeF₃, the gap in r²SCAN+U was about 1 to 3 eV too narrow (against the measured gaps in Chen and Kaltsoyannis, J. Phys. Chem. C 126, 11426, 2022; Lukens et al., Chemical Science, 2023; and Itoh et al., Journal of Luminescence, 2009)."], "caution": "Some of these results are doubtful; see the notes after them.", "values": {"magnetic_order": "ferromagnetic", "kind_of_order_is_decided_in_this_method": false, "net_moment_μB_per_formula_unit": 1.0, "magnetisation_T": 0.031, "site_moments_μB": {"Ce": 1.01}, "with_spin_orbit": {"sizes_of_spin_moments_μB": {"Ce": 1.0}, "net_spin_moment_μB_per_formula_unit": 0.99}, "without_it_on_the_same_k_points": {"sizes_of_spin_moments_μB": {"Ce": 1.01}, "net_spin_moment_μB_per_formula_unit": 1.0}}, "structure": {"cell": {"a": 7.81, "b": 8.558, "c": 13.391, "beta": 122.42}, "sites": [["K", "4e", 0.2027, 0.0899, 0.7401], ["Tl", "2a", 0, 0, 0], ["Ce", "2d", 0.5, 0, 0.5], ["Br", "4e", 0.1354, 0.1723, 0.4401], ["Br", "4e", 0.2575, 0.7127, 0.4175], ["Br", "4e", 0.4125, 0.0655, 0.263]], "relaxed_in": "r²SCAN+U (U = 1 eV on Ce)", "starting_structure": "a calculated one from the Alexandria database"}, "ground_state": {"method": "r²SCAN+U", "program": "dft", "energy_above_hull_meV_per_atom": 26}, "notes_on_the_results": {"notes": ["The magnetic order is undecided, since the lowest states are too close to rank with confidence. One of them has opposed spins and no net moment, and the values are for another. The spins lie 7.8 Å or more apart and hardly couple, so they would be paramagnetic at all but the lowest temperatures."]}}